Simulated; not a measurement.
{"formula": "SrBr2", "space_group": "Pnma", "property": "lattice thermal conductivity", "of": {"temperature_K": 300}, "method": {"name": "the phonons' Boltzmann equation with three-phonon, four-phonon and isotope scattering, and wave-like tunnelling between branches, on forces from r²SCAN+rVV10", "program": "The DFT code, phono3py 4.13 and FourPhonon 1.3, with our own scripts for the force constants", "known_error": "In our test of r²SCAN near 300 K on 44 crystals that are bonded in three dimensions, it lay typically 13% above single crystals' measured values and 50% above polycrystals', and one in ten was off by a factor of 2."}, "notes": ["The conductivity is a mean over directions, for the perfect lattice as it is at 0 K, whether or not that survives to this temperature.", "The force constants were fitted to the forces in 118 randomly displaced supercells, with Born charges found by perturbation theory with r²SCAN.", "The strongest bonds set the cubic forces' share, which says little of a loosely held atom.", "The carriers' medians are weighted by the heat that each mode carries, and that of the free path needn't be the product of the other two. These medians follow whichever modes still carry the heat, so more scattering can raise them.", "Branches are counted from the lowest at each wavevector.", "The phonons' mesh has 675 wavevectors, and a listed mode's share of the heat is that of all its equivalent wavevectors together. The modes nearest Γ also stand for the longer waves that the mesh misses, so their shares, and those of the lowest frequencies, depend on the mesh.", "Tunnelling between branches is in the conductivity, and is left out of the shares of the heat and of the medians.", "An element's sites are numbered in the order in which the structure lists them.", "Wavevectors q are in the reciprocal axes of the conventional cell.", "The remaining notes are on the crystal's structure and ground state.", "A real form can lie above another if it is made at high pressure or temperature. DFT can also misrank two forms, as r²SCAN puts rutile above anatase, and hcp Co above bcc.", "The gap of a halide in r²SCAN+rVV10 is typically 25 to 35% too narrow, by our tests."], "structure": {"cell": {"a": 11.279, "b": 4.675, "c": 7.753}, "sites": [["Sr", "4c", 0.1684, 0.25, 0.1377], ["Br", "4c", 0.3781, 0.25, 0.8833], ["Br", "4c", 0.3905, 0.25, 0.3817]], "relaxed_in": "r²SCAN+rVV10", "starting_structure": "a calculated one from the Materials Project"}, "values": {"conductivity_W_per_m_K": 1.6, "conductivity_by_axis_W_per_m_K": {"a": 1.4, "b": 1.7, "c": 1.6}, "isotopically_pure_conductivity_W_per_m_K": 1.6, "conductivity_in_100_nm_grains_W_per_m_K": 1.2, "conductivity_by_axis_within_one_100_nm_grain_W_per_m_K": {"a": 0.98, "b": 1.3, "c": 1.2}, "frequency_below_which_heat_is_carried_in_100_nm_grains_cm-1": {"50%": 37, "90%": 106}, "percent_of_heat_by_the_lowest_three_branches_in_100_nm_grains": 56, "lattice_thermal_diffusivity_mm2_per_s": 1.3, "isochoric_heat_capacity_MJ_per_m3_K": 1.19, "heat_carriers": {"median_free_path_nm": 22, "median_speed_km_per_s": 1.5, "median_lifetime_ps": 13, "percent_of_heat_capacity_that_carries_half_the_heat": 1.4}, "frequency_below_which_heat_is_carried_cm-1": {"50%": 30, "90%": 92}, "percent_of_heat_by_frequency_cm-1": {"0 to 20": 30, "20 to 40": 37, "40 to 60": 15, "60 to 80": 6, "80 to 100": 3, "100 to 120": 4, "over 120": 4}, "percent_of_heat_by_branch": {"1": 21, "2": 26, "3": 20, "4": 7, "5": 5, "6": 2, "7 to 36": 20}, "modes_that_carry_the_most_heat": [{"branch": 3, "at": "q = (0, 0, 1/9)", "equivalent_wavevectors": 2, "frequency_cm-1": 16, "speed_km_per_s": 3.2, "lifetime_ps": 73, "percent_of_heat": 2.7}, {"branch": 2, "at": "q = (0, 1/15, 1/9)", "equivalent_wavevectors": 4, "frequency_cm-1": 11, "speed_km_per_s": 1.7, "lifetime_ps": 130, "percent_of_heat": 2.2}, {"branch": 2, "at": "q = (1/5, 1/15, 1/9)", "equivalent_wavevectors": 8, "frequency_cm-1": 16, "speed_km_per_s": 1.8, "lifetime_ps": 54, "percent_of_heat": 2.1}, {"branch": 3, "at": "q = (0, 1/15, 0)", "equivalent_wavevectors": 2, "frequency_cm-1": 13, "speed_km_per_s": 2.8, "lifetime_ps": 72, "percent_of_heat": 1.9}, {"branch": 2, "at": "q = (0, 1/15, 0)", "equivalent_wavevectors": 2, "frequency_cm-1": 9, "speed_km_per_s": 1.8, "lifetime_ps": 160, "percent_of_heat": 1.8}, {"branch": 2, "at": "q = (1/5, 0, 0)", "equivalent_wavevectors": 2, "frequency_cm-1": 11, "speed_km_per_s": 1.8, "lifetime_ps": 120, "percent_of_heat": 1.7}, {"branch": 3, "at": "q = (1/5, 1/15, 1/9)", "equivalent_wavevectors": 8, "frequency_cm-1": 27, "speed_km_per_s": 2.9, "lifetime_ps": 17, "percent_of_heat": 1.6}, {"branch": 3, "at": "q = (0, 1/15, 1/9)", "equivalent_wavevectors": 4, "frequency_cm-1": 20, "speed_km_per_s": 3.0, "lifetime_ps": 30, "percent_of_heat": 1.6}], "heat_capacity_weighted_anharmonic_linewidth_percent_of_frequency": 2.7, "cubic_forces_at_classical_thermal_displacements_percent_of_harmonic": 25, "four_phonon_percent_of_heat_carrying_phonons_scattering": 8, "tunnelling_percent_of_conductivity": 7}, "ground_state": {"method": "r²SCAN+rVV10", "program": "dft", "energy_above_hull_meV_per_atom": 12, "magnetic_order": "none"}, "notes_on_the_results": {"notes": ["The conductivity would be 9% higher without four-phonon scattering, and 1% lower in the relaxation-time approximation.", "Our own correction for the longest sound waves, which phono3py's mesh samples poorly, gives 10% of the conductivity.", "The grains' walls are taken to scatter every phonon. The conductivity in grains includes 0.12 W/(m K) of tunnelling, which was calculated again with the walls' scattering added to the modes' widths. The values by axis within one grain include tunnelling.", "Tunnelling isn't calculated again for the mean values without four-phonon scattering and with one isotope of each element, but is held at 0.12 W/(m K).", "By the fitted force constants, the lowest optical mode at Γ is 32 cm⁻¹, moving the atoms mostly along c, with 60% of its kinetic energy on Br (37% on Br1 and 23% on Br2) and 40% on Sr; and the lowest mode of the waves that double the cell, at q = (1/2, 0, 0), is 21 cm⁻¹, moving the atoms mostly along c, with 64% of its kinetic energy on Br (34% on Br1 and 30% on Br2) and 36% on Sr. Under 40 cm⁻¹ the fit can be off by tens of cm⁻¹, and can hide a weak instability. A mode can be low because its atoms are heavy, so these shares needn't show which atom is held most loosely.", "A separate calculation of its harmonic spectrum, by frozen waves, found no imaginary mode at its own wavevectors.", "The remaining notes are on the crystal's structure and ground state.", "The crystal lies 12 meV per atom above another structure of this formula, a measured one (COD 1535424) in space group P4/n."]}, "run_times": {"this_property": ["Drawing of randomly displaced supercells: 1 s on 4 vCPUs (Intel Xeon).", "r²SCAN+rVV10 single point, 78 runs: from 4 s (36 atoms, 4 k-points) to 19 s (60 atoms, 6 k-points) on 16 vCPUs, summing to 12 min.", "r²SCAN+rVV10 single point, 44 runs: from 15 s (36 atoms, 2 k-points) to 31 s (48 atoms, 2 k-points) on 4 vCPUs (AMD EPYC), summing to 15 min.", "r²SCAN DFPT permittivity and Born charges with their ground state (12 atoms, 30 k-points, further k-points of its own for the field's response): 17 s on 16 vCPUs (AMD EPYC).", "phono3py and FourPhonon, phonon Boltzmann transport with three-phonon scattering and randomly sampled four-phonon processes, after a fit of force constants to given forces (12 atoms, 675 three-phonon q-points): 5.8 min on 16 vCPUs (AMD EPYC).", "Together these used 5.9 vCPU-hours."]}}